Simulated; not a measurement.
{"property": "migration barrier of a dopant or an impurity", "host": "GeO2", "host_structure": "α-quartz", "guest": "Ni", "defect": "interstitial Ni", "charge": 2, "unpaired_electrons": 2, "choice_of_charge": "A rough first look in r²SCAN tried the charges +2, +1 and 0. This one was taken as the lowest of those over part of the gap. It needn't be the stable one at a given Fermi level.", "definition": "The highest point of the lowest path that was found on which the guest can travel without end in at least one direction, counted from the defect's lowest form (a form is a relaxed local minimum), at a fixed charge and spin. As for diffusion in equilibrium, the path needn't pass through that form, though a guest that starts there has to get out of it first. The guest may take a host atom's site while that atom stays beside it (within 3.3 Å for the lowest form, unless the path has a lower one, and about 4.7 Å on the way, or 0.3 Å more in the larger cell). It leaves out the energy to form the defect, and any trapping at others.", "method": "Plane-wave PAW DFT in our DFT code, on the host's r²SCAN lattice, with the supercell fixed and all atoms free. Forms were relaxed from many starts and joined by climbing-image elastic bands, in r²SCAN at 420 eV, in 72 sites with one mean-value k-point. The search then went on from its low forms and hops in 243 sites with the Γ point. In all it took 120 relaxations and 74 bands in r²SCAN. r²SCAN's barrier is from single points on the deciding structures, at 520 eV with one mean-value k-point. HSE06's adds to each of those the change from r²SCAN to HSE06 in the 72-site cell, where both relaxed the forms and the bands. HSE06 had no search of its own. The number of unpaired electrons was held, and a path on which it changes could be lower. A charged cell has a uniform background, and no correction, which would nearly cancel in a barrier. There is no zero-point, thermal, spin–orbit or added dispersion term.", "known_errors": "Against measured barriers of interstitials, r²SCAN missed 13 in covalent semiconductors, mostly silicon, by 0.11 eV on average (at worst 0.75 too low); 5 of H, Li and He in TiO₂, SnO₂ and In₂O₃ by 0.42 eV on average (at worst 1.15 too low); and 10 loosely measured ones, most in nitrides, by 0.43 eV on average (at worst 1.15 too low). HSE06 did about as well. None was of a halogen or in HfO₂, ZrO₂ or Al₂O₃, and a measured barrier can include trapping or be along a harder direction. The search can miss a lower form or path. A second one, with other random starts and twice the effort, moved 3 of 97 barriers by over 0.1 eV. VASP, on the same structures, came within 0.02 eV of 18 r²SCAN barriers of closed-shell defects in hosts with a gap, on average, and 0.11 at worst.", "migration_barrier_eV": {"r2SCAN": 0.16, "HSE06": 0.15}, "r2SCAN_barrier_is_for_travel": "along [0 0 1]", "directions": {"about": "These are r²SCAN's as relaxed, and those by extent count from form A. Directions and planes are in the conventional cell, and stand for their equivalents, which together may span more dimensions than one path does. All but the lowest had a lighter search, and so are upper bounds.", "r2SCAN_barriers_by_extent_of_travel_eV": {"along [0 0 1]": 0.16, "in all three dimensions": 1.35}}, "path": {"about": "Structures and energies here are r²SCAN's as relaxed, before the final single points, and energies count from form A. A letter stands for all of a form's copies by symmetry, and a hop may be taken either way. Up to five of the lowest forms are listed, with those on the path. Other atoms than those named may lie well off their sites.", "forms": {"A": {"r2SCAN_energy_eV": 0.0, "is": "Ni between the sites. Nearest to the guest are 6 O at 2.07 to 2.18 Å."}, "B": {"r2SCAN_energy_eV": 0.02, "is": "Ni between the sites. Nearest to the guest are 4 O at 1.94 to 2.06 Å."}, "C": {"r2SCAN_energy_eV": 0.12, "is": "Ni between the sites. Nearest to the guest are 5 O at 2.00 to 2.13 Å."}}, "hops": [{"hop": 1, "between": ["B", "B"], "largest_moves": "Ni by 1.1 Å", "r2SCAN_energies_along_it_eV": [0.02, 0.05, 0.16, 0.05, 0.02], "is_the_highest": true}, {"hop": 2, "between": ["B", "B"], "largest_moves": "Ni by 0.9 Å", "r2SCAN_energies_along_it_eV": [0.02, 0.06, 0.07, 0.03, 0.02]}], "a_sequence_of_hops_that_repeats": [1, 2], "at_the_highest_saddle": "Nearest to the guest are 4 O at 1.94 to 2.12 Å.", "r2SCAN_top_of_the_lowest_path_found_that_passes_through_A_as_relaxed_eV": 0.31}, "r2SCAN_as_relaxed_by_sites_in_the_supercell_eV": {"72": 0.14, "243": 0.16, "72, for the larger cell's form and saddle": 0.13}, "structures": {"about": "The cells are the host's r²SCAN ones. The atoms are those within 4.5 Å of the guest, in Å from it, as r²SCAN relaxed them. The saddle needn't lie beside the lowest form.", "space_group": "P3_121 (152)", "conventional_cell_ang": [[4.986, 0.0, 0.0], [-2.493, 4.318, 0.0], [0.0, 0.0, 5.677]], "supercell_ang": [[-7.48, 12.955, 0.0], [-7.48, -12.955, 0.0], [0.0, 8.637, 17.032]], "lowest_form": ["Ni 0.00 0.00 0.00", "O 2.02 -0.02 -0.44", "O -1.03 1.75 0.44", "O -1.33 -1.01 1.28", "O -0.21 -1.66 -1.28", "O 1.03 -0.38 1.88", "O -0.85 0.70 -1.88", "Ge 2.30 -1.19 0.90", "Ge -2.18 1.40 -0.91", "Ge -0.46 -0.66 2.82", "Ge -0.34 -0.73 -2.82", "O 1.75 -2.74 0.39", "O -3.25 0.14 -0.39", "Ge 0.67 -3.17 -0.93", "Ge -3.08 -1.00 0.93", "Ge 3.07 1.34 -0.98", "Ge -0.38 3.33 0.98", "O 1.25 2.98 1.47", "O 1.96 2.58 -1.48", "O -0.96 0.89 3.38", "O 1.25 -0.38 -3.39", "O 4.00 1.69 0.44", "O -0.53 4.31 -0.44", "O 3.87 -1.32 1.55", "O -3.08 2.69 -1.55", "O -0.48 -4.33 -0.38", "O -3.51 -2.58 0.38", "O -3.75 -0.44 2.41", "O 1.50 -3.46 -2.41", "O -0.56 -1.81 4.07", "O -1.29 -1.40 -4.08"], "highest_saddle": ["Ni 0.00 0.00 0.00", "O 0.48 1.84 -0.37", "O 0.48 -1.84 0.37", "O -1.49 0.55 -1.39", "O -1.49 -0.55 1.39", "O 1.23 -1.09 -2.05", "O 1.23 1.09 2.05", "Ge -1.14 -2.27 1.03", "Ge -1.14 2.27 -1.03", "Ge 1.52 -2.46 -0.98", "Ge 1.52 2.46 0.98", "O -1.94 -2.80 -0.39", "O -1.94 2.80 0.40", "O 3.33 0.45 -1.42", "O 3.33 -0.45 1.42", "Ge 2.34 0.06 -2.82", "Ge 2.34 -0.06 2.82", "Ge -2.54 0.01 -2.79", "Ge -2.54 -0.01 2.79", "O 1.33 1.38 -3.32", "O 1.33 -1.38 3.32", "O 3.12 -2.67 -0.40", "O 3.12 2.67 0.40", "O -1.21 3.17 -2.47", "O -1.21 -3.17 2.47", "O 0.90 -3.96 -1.54", "O 0.90 3.96 1.54", "O -3.56 -1.28 -2.24", "O -3.56 1.28 2.24", "O -1.52 -0.39 -4.13", "O -1.52 0.39 4.14", "Ge -3.57 -2.44 -0.94", "Ge -3.57 2.44 0.94"]}, "warnings_in_any_run_including_those_set_aside": {"cutoff_below_recommended": "The cutoff of 420 eV is below the recommended 500 eV.", "changed_orbitals": "An atom's p, d or f electrons moved to other orbitals or atoms between two SCF runs.", "lost_moment": "An atom or the cell lost its initial magnetic moment.", "changed_spin": "The magnetic moment of an atom or the cell changed by 0.3 Bohr magnetons between two SCF runs.", "neb_electronic_states": "The barrier may be based on energies from two different electronic states.", "neb_end_point": "The last end point is at least 0.103 eV higher than another geometry on the same side of the energy maximum, so the barrier from this end point is underestimated.", "barrier_in_doubt": "The path is highest at an end point, so it has no barrier, to the accuracy of force_tolerance."}, "run_times": ["a first look at one charge, with several r²SCAN relaxations side by side, in our DFT code (73 atoms): 301 s on 16 vCPUs (AMD EPYC).", "a stretch of the search, which is many r²SCAN relaxations and elastic bands, in our DFT code, 5 runs (73 to 244 atoms): 2,284 to 6,840 s each on 16 vCPUs (AMD EPYC).", "r²SCAN single point, in our DFT code, 4 runs (73 atoms): 12 to 21 s each on 16 vCPUs (AMD EPYC).", "r²SCAN single point, at the higher cutoff and on the finer mesh, in our DFT code, 6 runs (244 atoms): 161 to 267 s each on 16 vCPUs (AMD EPYC).", "relaxations in r²SCAN and then in HSE06, in our DFT code, 3 runs (73 atoms): 166 to 206 s each on 16 vCPUs (AMD EPYC).", "elastic bands in r²SCAN and then in HSE06, with their ends' relaxations, in our DFT code, 3 runs (73 atoms): 883 to 1,121 s each on 16 vCPUs (AMD EPYC).", "HSE06 single point, in our DFT code (73 atoms): 117 s on 16 vCPUs (AMD EPYC)."]}